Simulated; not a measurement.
{"formula": "C6H12N2O6P2Zn2", "space_group": "P2_1/c", "property": "effective masses", "method": {"name": "r²SCAN+rVV10 without spin–orbit coupling or phonons, as the bare bands' conductivity masses, averaged over each edge's carriers at 300 K", "program": "The DFT code and BoltzTraP2 26.3.1", "known_error": "We have no test on bands as narrow as its holes', whose masses depend strongly on the functional, and whose real carriers often hop as small polarons, while in our tests the electrons' masses of 12 semiconductors were 8% off HSE06's."}, "notes": ["A carrier's mass is the harmonic mean over directions.", "The distance to the next band is the least at one k-point, among the states within 0.1 eV of the edge.", "Coordinates of k are in the reciprocal axes of the conventional cell.", "The remaining notes are on the crystal's structure and ground state.", "The gap in r²SCAN+rVV10 is typically 20 to 30% too narrow, by our tests."], "caution": "Some of these results are doubtful; see the notes after them.", "values": {"electron_mass_mₑ": 2.0, "electron_masses_by_direction_mₑ": {"along [10−1]": 1.1, "along b": 3.0, "at 24° from the normal to the bc plane": 5.0}, "electron_density_of_states_mass_mₑ": 3.8, "effective_density_of_conduction_states_at_300_K_per_cm3": 1.9e+20, "conduction_bottom_at": "near k = (0.11, 0, 0.12)", "distance_to_the_next_conduction_band_eV": 0.0, "hole_mass_mₑ": 15, "hole_masses_by_direction_mₑ": {"along b": 11, "at 9° from [101]": 12, "at 18° from [10−1]": 46}, "hole_density_of_states_mass_mₑ": 24, "effective_density_of_valence_states_at_300_K_per_cm3": 2.9e+21, "valence_top_at": "near k = (0.35, 0.33, −0.1)", "distance_to_the_next_valence_band_eV": 0.0}, "structure": {"cell": {"a": 6.105, "b": 10.588, "c": 9.44, "beta": 118.27}, "sites": [["N", "4e", 0.0878, 0.1246, 0.0669], ["H", "4e", 0.0075, 0.2098, 0.6536], ["H", "4e", 0.0737, 0.6079, 0.6847], ["H", "4e", 0.099, 0.7082, 0.0567], ["H", "4e", 0.1254, 0.5946, 0.3152], ["H", "4e", 0.2552, 0.1217, 0.9162], ["H", "4e", 0.298, 0.5942, 0.5286], ["Zn", "4e", 0.4321, 0.1055, 0.2741], ["C", "4e", 0.0544, 0.2361, 0.5595], ["C", "4e", 0.0975, 0.0782, 0.9218], ["C", "4e", 0.1239, 0.5636, 0.4248], ["P", "4e", 0.3407, 0.1556, 0.5955], ["O", "4e", 0.3328, 0.1387, 0.4339], ["O", "4e", 0.3415, 0.0304, 0.6771], ["O", "4e", 0.4499, 0.7443, 0.792]], "relaxed_in": "r²SCAN+rVV10", "starting_structure": "a measured one from the Crystallography Open Database"}, "ground_state": {"method": "r²SCAN+rVV10", "program": "dft", "energy_above_hull_meV_per_atom": 124, "magnetic_order": "none"}, "notes_on_the_results": {"notes": ["The valence band comes within 0.02 eV of its top at a point near k = (0.22, 0.33, 0.11) too.", "HSE06 puts the conduction bottom at Γ, so the electrons' masses may differ from these.", "HSE06 puts the valence top near k = (0.17, 0, 0.17), so the holes' masses may differ from these."]}, "run_times": {"this_property": ["r²SCAN+rVV10 single point with band energies, 7 runs (60 atoms, 20 k-points): from 9 s (bands at 2 k-points) to 86 s (bands at 320 k-points) on 16 vCPUs (AMD EPYC), summing to 5.4 min.", "BoltzTraP2, band interpolation and Boltzmann transport (60 atoms, 10 bands, 720 irreducible k-points): 29 s on 4 vCPUs (AMD EPYC).", "Together these used 89 vCPU-minutes."]}}